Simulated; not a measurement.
{"formula": "Cs2AgBiBr6", "space_group": "Fm-3m", "property": "the elastic constants, and the bulk, shear and Young's moduli", "method": {"name": "small strains, starting from the crystal as relaxed in PBE+D3", "program": "our DFT code", "run_in": "PBE+D3", "as_run": ["Our DFT code strained the relaxed crystal, in PBE+D3."], "in_general": "The cell is strained slightly along each independent direction, its atoms are relaxed, and the elastic constants are read from the stresses, in the ground state's own method and magnetic order. The moduli are Hill's means for a dense polycrystal at 0 K. They say how a perfect crystal gives at first, and nothing of when it yields or breaks. Our DFT code, VASP or ABINIT gives the forces and stresses, and our own scripts fit the constants to them. Outside our DFT code they also relax the atoms, and they correct VASP's stress for its cutoff."}, "notes": ["Our DFT code strained the relaxed crystal, in PBE+D3."], "structure": {"cell": {"a": 11.305}, "sites": [["Cs", "8c", 0.25, 0.25, 0.25], ["Ag", "4a", 0, 0, 0], ["Bi", "4b", 0.5, 0.5, 0.5], ["Br", "24e", 0.2473, 0, 0]], "relaxed_in": "PBE+D3", "starting_structure": "a calculated one from the Materials Project"}, "values": {"bulk_modulus_in_GPa": 25, "shear_modulus_in_GPa": 9, "Young's_modulus_in_GPa": 25}, "notes_on_the_results": {"notes": ["Elastic constants in GPa (atoms relaxed under strains of about 1%): C₁₁ = 41.8, C₁₂ = 15.9, C₄₄ = 7.3.", "A polycrystal, by Hill's mean: bulk modulus 24.5 GPa, shear modulus 9.2 GPa, Young's modulus 24.6 GPa, Poisson's ratio 0.33."]}, "run_times": {"this_calculation": ["Our DFT code, PBE+D3 relaxation in a fixed cell for the elastic constants, 3 runs (10 atoms, 4×4×4 k-mesh): from 4 s (2 steps) to 17 s (4 steps) on 4 vCPUs (AMD EPYC), summing to 34 s."]}}